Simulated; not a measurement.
{"formula": "Ba3Au2Sb2", "space_group": "C2/m", "property": "Mössbauer parameters", "of": {"nucleus": "197Au"}, "method": {"name": "r²SCAN+rVV10", "program": "dft", "known_error": "Those of linear gold(I) were 11 to 38% too small, and those of square-planar gold(III) up to 1.9 mm/s off, most of all where the measured one is near zero."}, "notes": ["Spin–orbit coupling is left out, which can move the gradients at and beside Au and Sb. In our tests it moved some heavy elements' by next to nothing, and Bi's in Bi₂Se₃ by over half.", "The line was fitted to shifts from −1.47 to +2.45 mm/s, so one outside that range may be further off."], "structure": {"cell": {"a": 12.142, "b": 4.943, "c": 8.414, "beta": 110.01}, "sites": [["Ba", "2a", 0, 0, 0], ["Ba", "4i", 0.1729, 0, 0.6522], ["Au", "4i", 0.3057, 0, 0.0617], ["Sb", "4i", 0.4652, 0, 0.664]], "relaxed_in": "r²SCAN+rVV10", "starting_structure": "a calculated one from the Alexandria database"}, "values": {"sites": {"Au": {"isomer_shift_mm_per_s": null, "quadrupole_splitting_mm_per_s": 4.21, "Vzz_1e21_V_per_m2": 39.7, "asymmetry": 0.06, "Vzz_axis": "at 89° to its shortest bond (to Au)"}}}, "ground_state": {"method": "r²SCAN+rVV10", "program": "dft", "energy_above_hull_meV_per_atom": 106, "magnetic_order": "none"}, "notes_on_the_results": {"notes": ["The parameters are for atoms at rest. Velocities are for the γ ray of 77.3 keV. The splitting has the sign of eQVzz, for the ground level's tabulated quadrupole moment Q of +547 mb (Stone, IAEA, INDC(NDS)-0833, 2021).", "At Au the isomer shift comes out as +4.77 mm/s.", "By Löwdin's projections in the DFT code, Au's d orbitals hold 9.71 electrons, and dxy + dx²−y² − (dxz + dyz)/2 − dz² is 0.00, with z along the axis of Vzz. These counts move charge from anions to cations, so they compare only between sites with like neighbours, and to about 0.03 electron. A positive imbalance makes Vzz more positive, but uneven p orbitals, which aren't counted, often outweigh it.", "The isomer shift is against a source in Pt, from the density at the nucleus by a straight line that is fitted to the measured shifts of 12 sites. It misses those by nearly a fifth of their range, so the shift isn't given as a value."]}, "run_times": {"this_property": ["r²SCAN+rVV10 single point with electric field gradients (7 atoms, 1,728 k-points): 89 s on 16 vCPUs (Intel Xeon).", "r²SCAN+rVV10 single point with electric field gradients on a coarser k-mesh as a check (7 atoms, 972 k-points): 42 s on 4 vCPUs (Intel Xeon).", "r²SCAN+rVV10 single point (7 atoms, 400 k-points): 15 s on 16 vCPUs (AMD EPYC).", "Together these used 31 vCPU-minutes."]}}